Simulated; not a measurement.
{"formula": "Li4CrW2SbO12", "space_group": "P1", "property": "magnetic ordering temperature, exchange couplings and magnons", "method": {"name": "r²SCAN+U (U = 1 eV on Cr and 3 eV on W) fit to collinear orders' energies, with a classical Monte Carlo", "program": "The DFT code and UppASD 6.0.2", "known_error": "On oxides and fluorides with a U it was mostly too low, and came within a quarter of the measured ordering temperature for 7 of 9 in our first test but only 1 of 11 in a second, where it gave 0.1 to 2 times the measured one, and it was far too high for a ferromagnetic iodide."}, "notes": ["These values belong to the calculated collinear order, which may well not be the real one, and another order would have others.", "The couplings are from the energies of collinear orders, with the relaxed crystal held. 14 runs were made, in cells of up to 40 atoms. The k-meshes have 24 to 30 points.", "The model leaves out anisotropy, which can hold a collinear order against a small gain.", "The Curie–Weiss temperature is much rougher than an ordering temperature, and can have the wrong sign where couplings compete.", "A coupling's neighbours are the number of such pairs that an atom of its first site has, on average.", "With the same couplings, quantum spins S would have mean-field and Curie–Weiss temperatures (S + 1)/S times as large as these classical ones.", "With a U the couplings and magnons may still be too strong. Classical spins order too low, which can hide that in the temperature.", "The values leave out spin–orbit coupling.", "The remaining notes are on the crystal's structure and ground state.", "In our tests on oxides, the gap in r²SCAN with a U missed measured ones by 0.5 eV on average, and was about as often too wide as too narrow.", "r²SCAN+U can choose the wrong magnetic order, or give one to a crystal that really has none."], "caution": "Some of these results are doubtful; see the notes after them.", "values": {"neel_temperature_K": null, "mean_field_temperature_K": null, "curie_weiss_temperature_K": -19, "model_keeps_the_order": false, "magnon_bandwidth_meV": null, "mean_spins_with_what_they_induce_μB": {"Cr": 3.0}, "chief_couplings": [{"pair": "Cr–Cr", "distance_Å": 5.07, "neighbours": 2, "spins": "parallel", "J_meV": -0.6}, {"pair": "Cr–Cr", "distance_Å": 5.36, "neighbours": 2, "spins": "opposed", "J_meV": -0.86}, {"pair": "Cr–Cr", "distance_Å": 7.37, "neighbours": 2, "spins": "opposed", "J_meV": -0.79}, {"pair": "Cr–Cr", "distance_Å": 7.37, "neighbours": 2, "spins": "opposed", "J_meV": -0.26}]}, "structure": {"cell": {"a": 5.067, "b": 5.359, "c": 7.37, "alpha": 85.74, "beta": 89.96, "gamma": 89.98}, "sites": [["Li", "1a", 0, 0, 0], ["Li", "1a", 0.0068, 0.992, 0.4687], ["Li", "1a", 0.5011, 0.6459, 0.0646], ["Li", "1a", 0.5093, 0.5285, 0.4727], ["Cr", "1a", 0.0025, 0.5789, 0.2711], ["W", "1a", 0.0094, 0.5731, 0.771], ["W", "1a", 0.5002, 0.0898, 0.2673], ["Sb", "1a", 0.5069, 0.0804, 0.7657], ["O", "1a", 0.1219, 0.5931, 0.0133], ["O", "1a", 0.1871, 0.896, 0.7067], ["O", "1a", 0.2016, 0.2686, 0.3329], ["O", "1a", 0.3133, 0.7836, 0.3271], ["O", "1a", 0.3216, 0.4026, 0.7048], ["O", "1a", 0.3767, 0.0784, 0.0183], ["O", "1a", 0.6382, 0.0912, 0.5178], ["O", "1a", 0.6821, 0.3922, 0.2177], ["O", "1a", 0.703, 0.7744, 0.8433], ["O", "1a", 0.8035, 0.8953, 0.2164], ["O", "1a", 0.8239, 0.2723, 0.8377], ["O", "1a", 0.8861, 0.5926, 0.5313]], "relaxed_in": "r²SCAN+U (U = 1 eV on Cr and 3 eV on W)", "starting_structure": "a calculated one from the Alexandria database"}, "ground_state": {"method": "r²SCAN+U", "program": "dft", "energy_above_hull_meV_per_atom": 44, "magnetic_order": "antiferromagnetic"}, "notes_on_the_results": {"notes": ["They are fitted to E = −Σ J e·e over pairs of unit vectors, so a positive J favours parallel spins. There are 6 couplings, out to 8.9 Å, which take in those of longer bonds. Of the couplings, 2 are too small to tell from none, and taken as none. The fit has no separate term for 2 bonds within that reach, the shortest at 7.38 Å, so their couplings are either missing or taken in by others. The fit misses the energies by 0.04 meV per spin, where those energies span 3.8 meV per spin.", "All of one atom's couplings add up to: Cr +2.61 meV. In such a sum each counts as positive where it favours this order. In the model, parallel spins lie 3.8 meV per spin above this order, with the structure held.", "Cooled in UppASD, the model ends in a spiral or canted state, 0.12 meV per spin below this order. That gain is 8.6% of the cooled state's energy. In that state the Cr–Cr pairs at 5.07 Å that are parallel in this order have a mean cosine of −0.06, and the Cr–Cr pairs at 5.36 Å that are opposed in this order have a mean cosine of −0.71.", "In a classical Monte Carlo (UppASD) the cooled state orders at 5.7 K, against 11 K in mean field. Since that state isn't the collinear order that was calculated, neither of its temperatures is given as a value."]}, "run_times": {"this_property": ["r²SCAN+U single point, 14 runs (40 atoms, spin-polarised): from 12 s (3×3×3 k-mesh) to 60 s (30 k-points) on 16 vCPUs, summing to 9.6 min.", "UppASD, classical Heisenberg Monte Carlo temperature scan with the model's ground state (2 spins and 8 couplings per cell, supercells of some thousands of spins): 1.9 min on 16 vCPUs (AMD EPYC).", "Together these used 3.1 vCPU-hours."]}}